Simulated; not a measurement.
{"formula": "Sn3P4", "space_group": "C2/m", "property": "Mössbauer parameters", "of": {"nucleus": "119Sn"}, "method": {"name": "r²SCAN", "program": "dft", "known_error": "In our tests its isomer shifts missed 27 measured ones by 0.12 mm/s on average, and its splittings were typically a quarter off, and too large for tin(II)."}, "notes": ["The parameters are for atoms at rest. Velocities are for the γ ray of 23.87 keV. The splitting has the sign of eQVzz, for the excited level's tabulated quadrupole moment Q of −132 mb (Stone, IAEA, INDC(NDS)-0833, 2021). A site's number counts its element's sites in the structure's order.", "The isomer shift is against CaSnO₃ or SnO₂, from the density at the nucleus by a straight line that is fitted to the measured shifts of 27 sites. How well it ranks similar crystals hasn't been tested.", "Spin–orbit coupling is left out, which can move the gradients at and beside Sn. In our tests it moved some heavy elements' by next to nothing, and Bi's in Bi₂Se₃ by over half."], "structure": {"cell": {"a": 14.151, "b": 3.876, "c": 6.568, "beta": 116.66}, "sites": [["Sn", "2a", 0, 0, 0], ["Sn", "4i", 0.311, 0, 0.2712], ["P", "4i", 0.0676, 0, 0.4689], ["P", "4i", 0.3528, 0, 0.9272]], "relaxed_in": "r²SCAN", "starting_structure": "a calculated one from the Open Quantum Materials Database"}, "values": {"sites": {"Sn1": {"isomer_shift_mm_per_s": 2.23, "quadrupole_splitting_mm_per_s": -0.63, "Vzz_1e21_V_per_m2": 7.57, "asymmetry": 0.22, "Vzz_axis": "towards a neighbouring P"}, "Sn2": {"isomer_shift_mm_per_s": 2.23, "quadrupole_splitting_mm_per_s": -0.15, "Vzz_1e21_V_per_m2": 1.75, "asymmetry": 0.34, "Vzz_axis": "at 84° to its shortest bond (to P)"}}, "mean_isomer_shift_mm_per_s": 2.23}, "ground_state": {"method": "r²SCAN", "program": "dft", "energy_above_hull_meV_per_atom": 88, "magnetic_order": "none"}, "notes_on_the_results": {"notes": ["By Löwdin's projections, Sn1's valence shell holds 1.47 s and 2.13 p electrons, of which the p orbital along the axis of Vzz holds 0.69 electrons, and the two across it 0.72 each on average; Sn2's valence shell holds 1.48 s and 2.16 p electrons, of which the p orbital along the axis of Vzz holds 0.73 electrons, and the two across it 0.71 each on average. These counts move charge from anions to cations, so they compare only between sites with like neighbours, and to about 0.03 electron. In our tests an imbalance of under 0.2 electron followed the gradient poorly. In a few test crystals an s electron was worth about +3.6 mm/s of shift, and a p electron −0.4.", "The remaining notes are on the crystal's structure and ground state.", "Another structure of this formula, one built by analogy with a form of Sn₃As₄, in space group P-43m, lies 7 meV per atom below the crystal."]}, "run_times": {"this_property": ["r²SCAN single point with electric field gradients, 2 runs (7 atoms): 16 s (1,296 k-points) and 22 s (3,024 k-points) on 16 vCPUs (Intel Xeon).", "r²SCAN single point (7 atoms, 640 k-points): 12 s on 16 vCPUs (Intel Xeon).", "Together these used 13 vCPU-minutes."]}}